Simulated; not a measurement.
{"formula": "SrSO4", "space_group": "Pnma", "property": "point defect", "of": {"defect": "O vacancy", "site": ["O", "8d", 0.0781, 0.0249, 0.8104]}, "method": {"name": "DD-RSH-CAM supercell at one k-point, with the atoms held where r²SCAN left them after a search in PBEsol, and corrected for its size", "program": "VASP 6.6.1, with our DFT code for the band gap and the permittivities, and pydefect 0.10.1 for the correction", "known_error": "Seven anion vacancies' levels were 0.2 eV from measured ones on average."}, "notes": ["VASP then ran DD-RSH-CAM on four of the defect's structures and on the perfect cell, with the atoms held. Those are the states that were stable in r²SCAN or might become so, and the hybrid hasn't tested any other charge. The valence-band top is the perfect cell's highest level, moved by r²SCAN's step from its k-point to the true top, and the gap of 10.7 eV is DD-RSH-CAM's by our DFT code. DD-RSH-CAM's share of exact exchange falls from 100% at short range to 37% at long range, which is the inverse of the crystal's electronic permittivity, and is half way between at 0.3 Å.", "Only the nearest neighbours are listed, so longer bonds may be left out.", "The remaining notes are on the crystal's structure and ground state.", "The gap in r²SCAN is typically 20 to 30% too narrow, by our tests."], "caution": "Some of these results are doubtful; see the notes after them.", "structure": {"cell": {"a": 8.361, "b": 5.353, "c": 6.883}, "sites": [["Sr", "4c", 0.1838, 0.25, 0.1572], ["S", "4c", 0.0629, 0.25, 0.6842], ["O", "4c", 0.1952, 0.25, 0.542], ["O", "4c", 0.4057, 0.25, 0.9095], ["O", "8d", 0.0781, 0.0249, 0.8104]], "relaxed_in": "r²SCAN", "starting_structure": "a measured one from the Crystallography Open Database"}, "values": {"host_band_gap_eV": 10.68, "stable_charges": [2, 1, 0], "further_charges_may_be_stable": true, "transition_levels": [{"charges": "+2/+1", "above_valence_band_eV": 4.23, "below_conduction_band_eV": 6.44}, {"charges": "+1/0", "above_valence_band_eV": 4.34, "below_conduction_band_eV": 6.33}]}, "ground_state": {"method": "r²SCAN", "program": "our DFT code", "energy_above_hull_meV_per_atom": 0, "magnetic_order": "none"}, "notes_on_the_results": {"notes": ["Charges from +2 to 0 were calculated, in a supercell of 96 atoms whose images lie 10.8 Å apart. There, at one mean-value k-point, away from Γ, VASP relaxed seven defect structures with PBEsol, and then, with r²SCAN, the best at each charge that the defect held. A relaxation stops, often at its first step in the second functional, once it is predicted to gain under 4 meV more in the first or 8 meV in the second, and that gain is counted. One that runs out of steps may have up to 50 meV left. The size correction (after Kumagai and Oba) uses a static permittivity of 8 to 38 by axis. Of three sites it is on the one that is lowest at a charge of +2, by 0.08 and 0.09 eV in PBEsol. Its other charges were started only there, and on another site its levels may differ.", "As the Fermi level rises through the gap, the defect's charge goes from +2 to +1, then 0. (+2/+1) lies 4.23 eV above the valence-band top and 6.44 eV below the conduction-band bottom. (+1/0) lies 4.34 eV above the valence-band top and 6.33 eV below the conduction-band bottom. No negative state was found to be stable in the gap.", "Counting from the valence-band top, the study from r²SCAN's energies, in HSE06's gap of 8.1 eV, has (+2/+1) at 2.21 eV; (+1/0) at 2.34 eV. That puts (+2/+1) 5.88 eV and (+1/0) 5.75 eV below HSE06's conduction-band bottom. That study's energy at a charge of +1 isn't plain r²SCAN's, whose self-interaction tends to spread a carrier. The trapped electron's energy is taken from its orbital, as calculated in the same structure without that carrier. Not all of that study's levels are settled.", "At a charge of +2, its nearest S (at first 1.49 Å away) moves about 0.75 Å outwards. At a charge of +1, with one unpaired electron and 97% of the atoms' spin on one S and three O, one O atom nearby moves 2.5 Å, to lie between two empty sites, and then has 1 S at 1.48 Å, while one other O atom moves 2.2 Å towards the site. At a charge of 0, its nearest S (at first 1.49 Å away) moves about 0.25 Å inwards.", "At a charge of +1, DD-RSH-CAM leaves a force of 3.1 eV/Å, net of any in the perfect cell, on an atom, so that state might gain up to some tenths of an eV by relaxing. With self-interaction taken out, the study in r²SCAN traps an electron 5.88 eV from the conduction-band bottom, at a charge of +1. Methods can differ by half an eV or more on such a carrier, even on one structure.", "No run was made at a negative charge, since the search stops where PBEsol shows no level of the defect's own for more electrons, so such a state isn't ruled out. Not every starting structure settled in the search for a distortion that traps an electron at a charge of +2, so a lower state at a charge of +1 may have been missed.", "The charge +1 is stable by only 0.05 eV, which is within this method's error, so it may not be stable at all. In our tests on nine oxides of Zn, Cd or main-group metals, DD-RSH-CAM's gap was always wider than the measured one, by 0.7 eV on average. So this gap may be too wide, and levels may lie nearer one edge or both than is given.", "Another form of this crystal is 2 meV per atom lower, so this one may be unstable to a distortion that this supercell can't hold."]}, "run_times": {"this_property": ["Our DFT code, r²SCAN DFPT permittivity and Born charges with their ground state (24 atoms, 36 k-points, further k-points of its own for the field's response): 15 s on 16 vCPUs (AMD EPYC).", "Our DFT code, RPA@r²SCAN dielectric matrix at one q-point with its ground state (24 atoms, 2 k-points, 1,285 empty bands, 150 eV screening cutoff): 31 s on 16 vCPUs (AMD EPYC).", "Our DFT code, DD-RSH-CAM single point (24 atoms, 24 k-points): 75 s on 16 vCPUs (Intel Xeon).", "Our DFT code, DD-RSH-CAM's screened stand-in single point with band energies (24 atoms, 24 k-points, bands at 3 k-points): 69 s on 16 vCPUs (AMD EPYC).", "Our DFT code, r²SCAN single point (24 atoms, 36 k-points): 10 s on 4 vCPUs (AMD EPYC).", "Our DFT code, HSE06 single point with band energies (24 atoms, 24 k-points, bands at 3 k-points): 70 s on 16 vCPUs (AMD EPYC).", "Our DFT code, r²SCAN single point with band energies (24 atoms, 90 k-points, bands at 4 k-points): 19 s on 4 vCPUs (AMD EPYC).", "Our DFT code, r²SCAN DFPT Γ-point phonons, permittivity and Born charges with their ground state (24 atoms, 36 k-points, further k-points of its own for the field's response): 47 s on 16 vCPUs (AMD EPYC).", "pydefect, finite-size charge corrections, 17 runs: 2 to 8 s each on 4 vCPUs (AMD EPYC), summing to 57 s.", "Its runs, timed or not, include those on the perfect crystal, and the semilocal search for the defect's structures."]}}